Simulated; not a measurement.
{"formula": "Ba3SiBr2", "space_group": "Immm", "property": "optical response and colour of a metal", "method": {"name": "r²SCAN+rVV10", "program": "dft", "known_error": "In our tests on 21 metals, its reflectance near 633 nm missed the measured one by 4 percentage points in the median, but by 19 to 28 in copper, TiN and AuAl₂, and in an earlier test by 38 in VN."}, "notes": ["The spectrum is that of independent particles, without local fields or spin–orbit coupling. The free electrons' damping isn't calculated, but taken as 0.1 eV. The transitions between bands are smeared by 0.1 eV, and their lifetimes, which would smooth peaks and dips, are left out.", "A reflectance is a flat surface's at normal incidence, and the colour is that of its mirror reflection in daylight. They and ε are means over polarisations. The film is free-standing and has that mean ε, and the sunlight is AM1.5G. The sphere is far smaller than the wavelength, and a value for a range is a mean over photon energy. The dip is the lowest clear local minimum from 390 to 750 nm, and its place is only rough."], "caution": "Some of these results are doubtful; see the notes after them.", "structure": {"cell": {"a": 4.83, "b": 6.663, "c": 14.326}, "sites": [["Ba", "2a", 0, 0, 0], ["Ba", "4i", 0, 0, 0.3493], ["Si", "2d", 0.5, 0, 0.5], ["Br", "4j", 0.5, 0, 0.17]], "relaxed_in": "r²SCAN+rVV10", "starting_structure": "a calculated one, made by putting other elements into a structure from the Materials Project or the Crystallography Open Database and relaxing it with the learned potential PET-OMat"}, "values": {"unscreened_plasma_energy_of_free_electrons_eV": null, "polarisation_of_plasmon_and_onset": "none, as they are those of the mean ε", "lowest_plasmon_eV": null, "interband_onset_eV": null, "reflectance_percent": {"450 nm": 24, "550 nm": 25, "633 nm": 23, "650 nm": 23}, "permittivity_at_633_nm": {"ε1": 4.3, "ε2": 4.6}, "dip_in_reflectance": {"wavelength_nm": 610, "reflectance_percent": 22}, "interband_ε2": {"0.5 eV": 7.1, "0.75 eV": 6.3, "1 eV": 6.2, "1.25 eV": 5.9, "1.5 eV": 6.4, "2 eV": 4.5, "3 eV": 4.3, "5 eV": 4.6}, "colour_CIELAB": {"L*": 57, "a*": -5, "b*": 1, "C*": 5}, "sunlight_absorbed_by_an_opaque_piece_percent": 74, "daylight_through_a_10_nm_film_percent": 58, "width_of_hyperbolic_range_eV": 0.0, "absorption_of_a_small_sphere_in_water_um2_per_um3": {"400 to 700 nm": 18, "700 to 1350 nm": 7.2}, "mean_interband_ε2_from_800_to_2500_nm": 6.2}, "ground_state": {"method": "r²SCAN+rVV10", "program": "dft", "energy_above_hull_meV_per_atom": 0, "magnetic_order": "none"}, "notes_on_the_results": {"notes": ["In this method it is a semimetal, whose few free carriers depend on how the Fermi level is smeared. Their plasma energy comes out about 0.4 eV (0.4 along a, 0.5 along b and 0.3 along c), which is too rough to count as a value, and the plasmon gets none either.", "Up to 8 eV, the mean ε₂ of the transitions between bands has local peaks of 6.0 at 2.4 eV and 5.0 at 4.9 eV. It is already over 1 at 0.3 eV, the lowest energy that is looked at, so no onset is given.", "At 633 nm, depending on the polarisation, it reflects 21% along a, 21% along b and 26% along c, a contrast of 5 points.", "Between 0.5 and 5 eV, a small sphere of it in water absorbs with its most prominent peak at 4.08 eV, where its cross-section for each volume is 30 μm² per μm³ and ε is 1.1 + 3.1i for the polarisation that absorbs most. By 5 eV that cross-section has risen further, to 53. The sphere's plasmon needs ε₁ near −3.5 and a small ε₂.", "From 5.12 eV to 5.25 eV, ε₁ is negative for one polarisation and positive for another. But to count as hyperbolic it has to be larger in size than ε₂ in both, and no such range is 0.05 eV wide. Within that stretch it comes nearest at 5.20 eV, where ε is −0.23 + 3.9i along a, 1.5 + 3.4i along b and 1.9 + 3.5i along c.", "The remaining notes are on the crystal's structure and ground state.", "The ground state's bands, in r²SCAN+rVV10, touch or overlap only slightly, and that functional can close a real gap."]}, "run_times": {"this_property": ["r²SCAN+rVV10 single point with independent-particle optics (6 atoms, 243 k-points, 101 bands, k·p interpolation between the k-points): 81 s on 4 vCPUs (Intel Xeon)."]}}